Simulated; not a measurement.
{"material": "amorphous Hf₆₂Al₂₇Zr₁₁ oxide", "nominal_atomic_percent": {"Al": 9.42, "Hf": 21.64, "O": 65.1, "Zr": 3.84}, "how_its_cells_were_made": "The learned potential PET-MAD-S 1.6 cooled 6 melts of about 102 atoms (starting temperature 4000 to 4500 K) at 88 to 98 K/ps, with its pressure corrected to DFT's, to 45% of their starting temperature, and then to 300 K in a few ps. VASP, in r²SCAN+rVV10 without spin, then relaxed each glass's atoms and volume at 0 K. Springs kept the hot anions from pairing. So fast a quench leaves more disorder than a real glass has, and the composition may really crystallise or unmix.", "cells": 6, "density": {"method": "The volume that VASP's r²SCAN+rVV10 gave after the learned potential's quench.", "known_error": "It was 4% from the measured density (root mean square) in 45 oxide glasses and dense films.", "g_per_cm3": 7.84}, "thermal_conductivity": {"method": "Calculated by the harmonic theory of Allen and Feldman, in r²SCAN+rVV10 without spin, by our plane-wave PAW DFT code. That relaxed each cell's atoms again at its volume, to 0.003 eV/Å, and found its force constants by perturbation theory, at 500 eV and Γ. They were interpolated to 4×4×4 wavevectors, with the long-ranged forces of the Born charges. A mode's diffusivity sums its couplings to the others by the heat flux, and we gave that sum's delta function a Gaussian's standard deviation of 1.2 to 1.3 meV, which is four spacings of the lower half of the modes. The modes have Bose–Einstein statistics, and the structure is frozen at every temperature. Anharmonicity, the long free paths of sound waves, any electrons' heat and a film's interfaces are left out.", "known_error": "It usually reads low, and it failed its check on films. For about 55 bulk oxide glasses at room temperature, it gave a median 0.8 of the measured value, and 0.65 to 1.1 for eight in ten. About a quarter of those were measured as diffusivities, which we multiplied by our own heat capacities. For 19 oxide and nitride films the median was 0.8 too, but that range was 0.5 to 1.6, and it predicted the changes between one laboratory's films no better than assuming none. In–Zn and In–Ga–Zn oxides read 0.45 to 0.75, and no oxide of Hf or Zr could be checked. Other temperatures are nearly unchecked, and the cold values can be much lower still, as Si₃N₄'s was at 100 K.", "numerical_tests": "In tests on three to fourteen oxide cells each, other k-points, a higher cutoff or HSE06 moved the value at 300 K by under 2%. Twice the atoms moved Al₂O₃'s by 2%, and SiO₂'s by −1 ± 8%. VASP's force constants, with our own sum, agreed within 3% in two cells.", "at_300_k_w_per_m_k": 0.874, "its_standard_error_over_the_cells": 0.01, "by_cell_at_300_k_w_per_m_k": {"1": 0.843, "2": 0.852, "3": 0.907, "4": 0.915, "5": 0.89, "6": 0.84}, "thermal_diffusivity_at_300_k_mm2_per_s": 0.338, "by_temperature_w_per_m_k": {"100 K": 0.393, "150 K": 0.564, "200 K": 0.699, "250 K": 0.8, "300 K": 0.874, "400 K": 0.969, "500 K": 1.02, "600 K": 1.05}}, "minimum_thermal_conductivity": {"method": "Cahill and Pohl's formula, for comparison, with the speeds of sound from Voigt's averages of VASP's r²SCAN+rVV10 elastic constants. For those a learned potential proposed how the ions follow a strain.", "known_error": "For about 75 oxides and nitrides, the value at 300 K was a median 1.0 times the measured one, and 0.7 to 1.6 for eight in ten. Such cells' Young's moduli average about a fifth under the measured ones, so the speeds are probably a tenth low.", "longitudinal_and_transverse_speeds_km_per_s": [5.16, 2.72], "at_300_k_w_per_m_k": 1.0, "at_high_temperature_w_per_m_k": 1.1}, "thermodynamics": {"method": "Our harmonic sums over the same r²SCAN+rVV10 modes of our DFT code, at constant volume.", "known_error": "They weren't checked against measurements. They leave out anharmonicity, expansion, the glass transition and the configurational entropy.", "heat_capacity_j_per_g_k": {"100 K": 0.127, "150 K": 0.196, "200 K": 0.253, "250 K": 0.297, "300 K": 0.33, "400 K": 0.373, "500 K": 0.398, "600 K": 0.413}, "vibrational_entropy_at_300_k_j_per_k_and_mole_of_atoms": 18.3, "zero_point_energy_mev_per_atom": 73.4}, "vibrations": {"method": "Our sums over the same harmonic r²SCAN+rVV10 modes and Allen–Feldman diffusivities of our DFT code, with the cells pooled. A participation ratio is 1 where all atoms share a mode's energy equally.", "known_error": "They weren't checked against measurements. In four cells of various glasses, VASP's wavenumbers agreed within about 5 cm⁻¹ (root mean square). So small a cell describes the lowest band poorly, and overstates a localised mode's participation ratio.", "columns": ["per cent of the modes", "their mean diffusivity in mm²/s", "per cent of the conductivity at 300 K", "their mean participation ratio at Γ", "per cent of the infrared intensity at Γ, by the Born charges of every cell"], "by_wavenumber_per_cm": {"0 to 100": [8.0, 0.558, 17.9, 0.2, 0.9], "100 to 200": [16.7, 0.357, 23.3, 0.26, 4.4], "200 to 300": [14.3, 0.295, 15.1, 0.37, 15.7], "300 to 400": [13.9, 0.317, 14.2, 0.38, 22.0], "400 to 500": [14.3, 0.316, 12.6, 0.37, 22.0], "500 to 600": [12.8, 0.29, 8.7, 0.34, 16.1], "600 to 700": [8.9, 0.279, 4.8, 0.3, 9.4], "700 to 800": [7.2, 0.236, 2.6, 0.23, 5.3], "800 to 900": [3.5, 0.16, 0.7, 0.09, 3.7], "900 to 1000": [0.4, 0.061, 0.0, 0.03, 0.5], "1000 to 1100": [0.1, 0.019, 0.0, 0.02, 0.1]}}, "dielectric_response": {"method": "Perturbation theory in r²SCAN+rVV10 by our DFT code, on a shifted 2×2×2 mesh, with the ions' part from the harmonic modes at Γ. One soft mode can dominate that part in a cell, so these are medians over every cell.", "known_error": "These weren't themselves checked against measurements. In 356 oxide cells both constants were a median 2% above those of a method in VASP, whose static constant erred by about 25% against measured oxides. That one was 1.6 to 1.8 times too high for five of nine films with much La or Zr, and only 0.4 to 0.6 of the four highest measured constants, those of Nb₂O₅, SrTa₂O₆, LaLuO₃ and a bismuth borate.", "electronic_dielectric_constant": 4.16, "static_dielectric_constant": 18.8, "mean_born_charges_e": {"Al": 3.04, "Hf": 4.88, "O": -2.36, "Zr": 5.05}}, "run_times": ["r²SCAN+rVV10 relaxation, perturbation theory with a field and Allen–Feldman sums in our DFT code, 6 runs (98 to 103 atoms): 597 to 774 s each on 16 vCPUs (AMD EPYC)."]}